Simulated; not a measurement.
{"property": "charge levels of a point defect", "host": "α-quartz SiO₂", "formula": "SiO2", "space_group": "P3_221", "defect": "an interstitial Cu", "symbol": "Cu_i", "method": "The defects' values and the gaps are calculated by DFT, and not measured. The main ones are the hybrid HSE06's, with PBE0's and r²SCAN's beside them where those were obtained. The program is the DFT code, a plane-wave PAW code, at 420 eV, with one mean-value k-point in each supercell. In every functional the cell is held at r²SCAN's lattice, and the host's sites and the distances between them are r²SCAN's. At each charge r²SCAN relaxed many starts in the small cell (sites, bonds made or broken, spins and random moves), and the best of those in the main cell. HSE06 then relaxed the best few at the charges that might be stable, with further starts where a carrier might settle on one atom. PBE0, whose gap is wider, relaxed HSE06's lowest states again. Charged cells have Kumagai and Oba's correction (Phys. Rev. B 89, 195205), by our own code, with the static permittivity. Band edges are the perfect crystal's in the same functional, a hybrid's from a coarse mesh plus r²SCAN's change to a fine one, and they aren't shifted to the measured gap. As a check of the size, r²SCAN's lowest structures were relaxed again in the large cell. There is no spin–orbit coupling, dispersion term or vibrational energy. Each run's spin is collinear and fixed. Open shells with no net spin were tried only on dangling bonds in a covalent crystal, or where some moments had turned over by themselves. Holes on separate anions were mostly tried only with parallel spins, so their net spin is undecided.", "known_error": "Against 60 measured levels of pairs, most of them in Si and none a deep one in an oxide, this method's HSE06 missed by 0.09 eV on average and by at most 0.42, so close levels or spins may be in the wrong order, and 14 of the 60 came out metastable or at or beyond a band's edge. Against 18 measured binding energies HSE06 missed by 0.21 eV on average and by at most 0.74, nearly always binding too strongly. Other functionals' values weren't checked against measurements. Levels in wide-gap oxides and nitrides are probably less sure, since they move with the share of exact exchange. The large cell moved about 95% of r²SCAN's levels and bindings by 0.09 eV or less, though it tends to move a layered host's further. Searching 61 defects again, with three times the random moves, found a lower state in HSE06 for 5 of them, by 0.2 to 0.5 eV, and at 7 of 183 stable charges.", "definitions": "Each charge has the lowest sites, shape and spin that were found for it, so a level may join states on unlike sites. Levels are thermodynamic. Stable charges, structures and unlabelled values are HSE06's. A level at or just beyond an edge is of a localised state, and may lie inside the real gap, above all where HSE06's is too narrow. Another functional's values are for the same charges, from its own valence band, and may lie outside its own gap. They're left out where no such state was obtained in it, or its lowest isn't counted. A state isn't counted if a carrier has over 30% of its weight spread on the far half of the atoms, so shallow, hydrogen-like levels are missing, and such a donor or acceptor shows as charged across the gap. Nor is one in which the host breaks down at an extreme charge, by joining its anions with more holes than the parts bring or by further atoms leaving their sites, though most that have a milder charge's shape do count, as do most pairs with v_O at +2. Such states weren't searched in full. A state's energy is its cell's less the perfect cell's, with its electrons exchanged at the valence band's top and no reservoir for its atoms. Its nearest atoms are in Å from its middle. An atom's moment is the spin in its share of the cell, which can be a neighbour's dangling bond's. A small v is a vacancy.", "notes_with_values_in_HSE06_unless_they_name_another_method": ["Some of these results are doubtful; see the notes after them."], "band_gap_eV": {"HSE06": 7.78, "PBE0": 8.55, "r2SCAN": 6.6}, "stable_charges_in_HSE06": [2, 1, -1], "charge_transition_levels": [{"transition": "(+2/+1)", "above_valence_band_eV": {"HSE06": 1.38, "PBE0": 1.76, "r2SCAN": 0.52, "r2SCAN_in_the_large_cell": 0.55}, "below_conduction_band_in_HSE06_eV": 6.41}, {"transition": "(+1/-1)", "above_valence_band_eV": {"HSE06": 5.85, "PBE0": 6.25, "r2SCAN": 4.95, "r2SCAN_in_the_large_cell": 4.97}, "below_conduction_band_in_HSE06_eV": 1.93}], "levels_of_metastable_charges_between": [{"transition": "(+1/0)", "above_valence_band_eV": {"HSE06": 6.47, "r2SCAN": 5.47}, "below_conduction_band_in_HSE06_eV": 1.32}, {"transition": "(0/-1)", "above_valence_band_eV": {"HSE06": 5.24, "r2SCAN": 4.44}, "below_conduction_band_in_HSE06_eV": 2.54}], "states": [{"method": "HSE06", "charge": 2, "stable_for_fermi_levels_eV": [0.0, 1.38], "net_spin_μB": 1, "structure": "One Cu lies between the sites, with 6 O at 1.89 to 2.44 Å. Its largest moments, in μB, are 0.78 on Cu.", "energy_eV": {"HSE06": -6627.387}, "of_which_Kumagai_Oba_correction_eV": 1.744, "nearest_atoms": ["Cu 0.00 0.00 0.00", "O 1.61 -0.94 0.26", "O -1.63 0.90 -0.30", "O -1.34 -0.46 1.72"], "next_state_found": {"method": "HSE06", "higher_by_eV": {"HSE06": 0.59}, "net_spin_μB": 1, "structure": "One Cu lies between the sites, with 6 O at 2.00 to 2.56 Å and 1 Si at 2.55 Å. Its largest moments, in μB, are 0.78 on Cu."}}, {"method": "HSE06", "charge": 1, "stable_for_fermi_levels_eV": [1.38, 5.85], "net_spin_μB": 0, "structure": "One Cu lies between the sites, with 2 O at 1.92 to 1.93 Å.", "energy_eV": {"HSE06": -6626.012}, "of_which_Kumagai_Oba_correction_eV": 0.503, "nearest_atoms": ["Cu 0.00 0.00 0.00", "O -0.06 -1.92 -0.08", "O -0.02 1.90 0.34"]}, {"method": "HSE06", "charge": 0, "stable_for_fermi_levels_eV": null, "net_spin_μB": 1, "structure": "One Cu lies between the sites, with 4 O at 2.15 to 2.50 Å and 2 Si at 2.33 to 2.75 Å. Its largest moments, in μB, are 0.35 on Cu.", "energy_eV": {"HSE06": -6619.547}, "of_which_Kumagai_Oba_correction_eV": 0}, {"method": "HSE06", "charge": -1, "stable_for_fermi_levels_eV": [5.85, 7.78], "net_spin_μB": 0, "structure": "One Si lies between the sites, with 4 O at 1.57 to 1.66 Å. One O lies between the sites, with 2 Si at 1.57 to 1.78 Å. One Cu lies between the sites, with 2 O at 2.11 to 2.72 Å and 2 Si at 2.21 to 2.73 Å. A 4-fold site of Si is empty, 1.19 Å from the Si, 2.76 Å from the O and 1.65 Å from the Cu. A 2-fold site of O is empty, 2.78 Å from the Si, 4.33 Å from the O and 1.05 Å from the Cu. The two empty sites are 1.61 Å apart.", "energy_eV": {"HSE06": -6614.305}, "of_which_Kumagai_Oba_correction_eV": 0.15, "nearest_atoms": ["Si 0.79 -0.50 -0.40", "O 1.69 -1.31 -1.41", "Cu -1.55 0.46 0.64", "Si -1.16 2.18 1.98", "O 0.79 1.04 -0.78", "O 1.17 -0.64 1.17", "O -0.77 -1.07 -0.58", "Si 1.51 -1.89 -3.08"], "next_state_found": {"method": "HSE06", "higher_by_eV": {"HSE06": 0.6}, "net_spin_μB": 0, "structure": "One Cu lies between the sites, with 2 O at 2.07 to 2.40 Å and 1 Si at 2.20 Å."}}, {"method": "HSE06", "charge": -2, "stable_for_fermi_levels_eV": null, "net_spin_μB": 1, "structure": "One Cu lies between the sites, with 2 Si at 2.29 to 2.30 Å and 4 O at 2.67 to 2.76 Å. Its largest moments, in μB, are 0.28 on Si, 0.21 on Si and 0.15 on Cu.", "energy_eV": {"HSE06": -6605.276}, "of_which_Kumagai_Oba_correction_eV": 1.075}], "search": {"charges_tried": [-3, -2, -1, 0, 1, 2, 3], "r2SCAN_relaxations_in_the_small_cell": 496, "r2SCAN_relaxations_in_the_main_cell": 48, "HSE06_relaxations": 17}, "host_crystal": {"lattice": "relaxed in r²SCAN", "primitive_cell_Å": ["4.9208 0.0000 0.0000", "-2.4604 4.2615 0.0000", "0.0000 0.0000 5.4165"], "atoms_Å": ["Si 2.3079 0.0000 3.6110", "Si -1.1539 1.9987 1.8055", "Si 1.3064 2.2628 0.0000", "O -1.0889 3.1153 2.9720", "O 0.3069 1.7608 1.1665", "O 0.7820 3.6469 4.7775", "O 3.2424 0.6146 2.4444", "O 1.3715 1.1462 4.2499", "O 2.7673 2.5007 0.6389"], "static_permittivity_in_r2SCAN_xx_yy_zz": [4.4, 4.4, 4.6], "supercells": {"small": {"atoms": 72, "nearest_image_Å": 10.1}, "main": {"atoms": 144, "nearest_image_Å": 13, "matrix": [[-2, 1, 0], [-2, -3, 0], [2, 1, 2]], "k_point": [0.23, -0.23, -0.25]}, "large": {"atoms": 288, "nearest_image_Å": 16.9}}}, "notes_on_the_results": {"notes_with_values_in_HSE06_unless_they_name_another_method": ["Cu_i(-1) has more of the host's atoms off their sites than at +1, so its further carriers may be held by the rearranged host as much as by the defect."]}, "run_times": ["search of many r²SCAN relaxations, four at a time, in the small cell, 7 runs (73 atoms): 535 to 2,115 s each on 16 vCPUs (AMD EPYC).", "r²SCAN relaxation, in the main cell, 49 runs: 29 to 365 s each on 8 vCPUs (AMD EPYC).", "HSE06 band edges, in the primitive cell (9 atoms): 14 s on 32 vCPUs (AMD EPYC).", "r²SCAN band edges, in the primitive cell, 2 runs (9 atoms): 5 to 16 s each on 32 vCPUs (AMD EPYC).", "HSE06 relaxation, in the main cell, 18 runs: 5 to 19 s each on one H100.", "r²SCAN relaxation, in the large cell: 27 s on 32 vCPUs (AMD EPYC).", "r²SCAN relaxation, in the large cell, 3 runs: 5 to 9 s each on one H100.", "PBE0 relaxation, in the main cell, 4 runs: 5 to 7 s each on one H100.", "PBE0 band edges, in the primitive cell (9 atoms): 12 s on 32 vCPUs (AMD EPYC)."]}